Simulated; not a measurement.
{"step": "Al(CH3)3* → Al(CH3)2* + CH3*", "covered_by": "Ti*, 26 in the cell, or 19.0 a nm²", "face": "γ-TiAl(110)", "about": "Part of a network of reactions for the thermal atomic layer deposition of TiAl on itself. The slab was cut from the crystal at rev-vdW-DF2's lattice (a = 2.808, c = 4.064 Å), and is 8.4 Å thick, with its lowest 57% of atoms held and Al outermost. Its indices are those of the usual four-atom cell, whose a is √2 times that one. In rev-vdW-DF2 it had the lowest surface energy, by only 1 to 3%, of 8 endings of 5 low-index faces that aren't polar, each in its smallest cell, at chemical potentials midway between those of the film's equilibria with its two neighbouring solids. In rev-vdW-DF2's tests of this slab with Cl, CO and an adatom, a finer k-mesh than the energies' moved an energy of adsorption by up to 0.02 eV (1.3%), a wider cell (where the site was the same) by 0.02 eV (1.4%), and more held layers by 0.09 eV (6.0%), where the percentages are of those energies' mean size. The film is taken to be this form of the crystal, though it may grow in another, or be amorphous. The clean slab has no moment in rev-vdW-DF2, but r²SCAN+rVV10 has a magnetic state that is 5 meV an atom lower, which isn't used.", "method": "Plane-wave PAW DFT in our DFT code. rev-vdW-DF2 made the structures and vibrations, from starts that learned potentials proposed, and r²SCAN+rVV10, optB88-vdW and RPBE are single points on those structures. optB88-vdW is close kin to rev-vdW-DF2, so their agreement shows little. RPBE has no dispersion, so it binds large fragments too weakly, to the slab and to each other. A star marks what is adsorbed. Energies are electronic, with no zero-point energy unless they say so. PET-MAD ran with D3 dispersion. The slab is Al48Ti36, with its lowest 48 atoms held, in a cell of 1.37 nm² by 27.5 Å, with a dipole correction. Its k-mesh is 2×2 shifted for structures and 3×3 for energies, which are extrapolated from a Gaussian smearing of 0.2 eV. Each energy had a search for lower electronic states. rev-vdW-DF2's also tested for a magnet, and the other methods have spin only where it found one. In a bond or a structure the slab's atoms are marked (s) and the layer's (l), and z is from the slab's highest atom under the layer alone. Atoms count as bonded within 1.22 times the sum of their covalent radii plus 0.1 Å, and hollows of different stacking aren't told apart. Wavenumbers are with the slab held still, so by the reduced mass the stretch of a bond to one of its atoms is too low, by up to about half where that atom is much the lighter. The layer is held still too, so the stretch of a heavy atom's bond to one of its light atoms can be several times too low. The layer serves as the surface. Its atoms stay near their places in the lowest arrangement found in which all touch the slab, and none of the slab's moves by over about 1.8 Å. Each energy is taken against that layer alone. Whatever the equation names is added to the whole layer. Whether such a layer would form, or last at a process's temperature, isn't tested here. Each reactant and product is at its lowest found, in a cell of its own with the whole layer.", "the_layer_alone_in_rev-vdW-DF2": {"copies_by_their_bonds": {"Ti to 4 Al and 1 Ti": 12, "Ti to 1 Al": 10, "Ti to 2 Al": 4}, "contacts_of_bonding_length_between_copies": {"Ti–Ti": 82}}, "search": "The learned potential PET-MAD began 18 scans and 40 guesses with the bonds half made, and refined the lowest. DFT tried 3 of its lowest paths, and a lower one may exist. Moves between sites are taken to be faster than the step.", "known_errors": ["Against 15 barriers of small molecules on Ru, Rh, Ir and NiAl, derived from measurements (three are those of functionals that match molecular beams, one of them RPBE), the mean absolute error was 0.41 eV (46% of the mean size) in rev-vdW-DF2, 0.50 (55%) in r²SCAN+rVV10, 0.35 (39%) in optB88-vdW and 0.16 (18%) in RPBE. On average rev-vdW-DF2 put the 7 from the gas 0.56 eV (77%) too low, the 5 splittings on the surface 0.29 eV (31%) too low and the 3 recombinations 0.28 eV (22%) too high. In rev-vdW-DF2, 29 differences between them of over 0.2 eV (0.87 on average) were 58% off, and 86% had the right sign. So rev-vdW-DF2 missed our pass mark (0.2 eV and 25%, with differences under 50% off and 85% right in sign). RPBE met it. Trends between faces are barely tested. No measured case had a halogen, a precursor or a large ligand, or was on Mo or a silicide.", "In all 26 whole reactions that were checked against tabulated enthalpies (of metal halides, carbonyls and RuO₄), all four methods put the way from the gaseous precursor to the film too far uphill, by a mean 1.6 to 1.9 eV a molecule (47% to 57% of the mean size). Their spread doesn't show this error, and how it's shared among the steps is unknown.", "That check is of clean faces. Among spectators only two values were checked, water's binding among O on Ru and CO's barrier to burning among O on Rh (with 0.44 of a layer, against the measured 0.5), and the mean absolute error was 0.18 eV (20% of the mean size) in rev-vdW-DF2, 0.33 (37%) in r²SCAN+rVV10, 0.18 (21%) in optB88-vdW and 0.27 (30%) in RPBE. These are too few for a pass.", "A lower arrangement may exist. A fragment that is no step's reactant has seldom had such a start.", "Of 161 random states and tops on covered faces, a search twice as long from another seed found one lower by over 0.1 eV for 29 (18%), by 1.12 eV at most, and only a higher one for 25. It found one for 1 of the 2 that had none.", "In 14 random cases with no spin in the narrower cells, VASP's r²SCAN+rVV10 gave the saddles' heights over their two ends within 0.008 eV of this program's on average (1.0% of their mean size), and 0.04 eV at worst."], "outcome": "The top is a saddle that was converged on DFT's forces, with a negative curvature along its mode. DFT relaxations from its two sides gave the structures before and after it. Those could stop at 0.05 eV/Å, so either may be a shelf and no true minimum.", "top_above_the_reactants_eV": {"covered": {"r²SCAN+rVV10": 0.79, "optB88-vdW": 0.87, "RPBE": 0.92}}, "top_above_the_free_molecule_eV": {"covered": {"r²SCAN+rVV10": -4.12, "optB88-vdW": -3.36, "RPBE": -2.29, "signs": "agree"}, "clean": {"rev-vdW-DF2": -0.95, "r²SCAN+rVV10": -1.17, "optB88-vdW": -0.92, "RPBE": -0.12}}, "top_above_the_products_eV": {"covered": {"r²SCAN+rVV10": 3.18, "optB88-vdW": 2.95, "RPBE": 3.08}}, "reaction_energy_eV": {"covered": {"r²SCAN+rVV10": -2.39, "optB88-vdW": -2.08, "RPBE": -2.17, "signs": "agree"}}, "rise_of_the_top_from_the_clean_face_eV": {"r²SCAN+rVV10": -2.95, "optB88-vdW": -2.44, "RPBE": -2.17, "signs": "agree"}, "rates": {"about": "By transition-state theory, at kT/h over the highest in free energy of the top and the two sides, with no tunnelling, diffusion or count of equivalent paths. Where two fragments meet, a constant is per site, and is to be multiplied by both coverages. The adsorbate's atoms vibrate harmonically on a rigid slab, with imaginary modes and those under 50 cm⁻¹ raised to that, which understates the entropy of what is loosely bound. They leave out the layer's own vibrations and the entropy of its arrangements.", "°C": [200, 300, 400], "forward": {"rev-vdW-DF2_zero_point_change_to_the_top_eV": -0.07, "rev-vdW-DF2_prefactor_over_the_top_at_300_°C_per_s": "2.7e+12", "log10_rate_constant_per_s": {"rev-vdW-DF2": [4.6, 6.0, 7.0], "r²SCAN+rVV10": [4.8, 6.1, 7.1], "optB88-vdW": [3.9, 5.4, 6.5], "RPBE": [3.4, 5.0, 6.1], "range": [1.4, 1.1, 1.0], "range_without_RPBE": [0.9, 0.7, 0.6]}}, "backward": {"rev-vdW-DF2_zero_point_change_to_the_top_eV": -0.05, "rev-vdW-DF2_prefactor_over_the_top_at_300_°C_per_s": "1.7e+12", "log10_rate_constant_per_s": {"rev-vdW-DF2": [-18.5, -13.1, -9.4], "r²SCAN+rVV10": [-21.2, -15.3, -11.3], "optB88-vdW": [-18.7, -13.3, -9.5], "RPBE": [-20.1, -14.5, -10.5], "range": [2.7, 2.2, 1.9], "range_without_RPBE": [2.7, 2.2, 1.9]}}, "from_the_gas": {"about": "Of an ideal gas that is trapped at every collision, and then either leaves or takes this step, on 15 sites a nm².", "collisions_per_site_and_s_at_10_Pa": [9500.0, 8600.0, 8000.0], "log10_chance_per_collision": {"rev-vdW-DF2": [0.0, 0.0, 0.0], "r²SCAN+rVV10": [0.0, 0.0, 0.0], "optB88-vdW": [0.0, 0.0, 0.0], "RPBE": [0.0, 0.0, 0.0], "range": [0.0, 0.0, 0.0], "range_without_RPBE": [0.0, 0.0, 0.0]}}}, "in_rev-vdW-DF2": {"apart": {"Al(CH3)3*": "Al to 4 Ti; C to 1 Ti (×3); H to 1 Ti", "Al(CH3)2*": "Al to 6 Ti; C to 2 Ti; H to 1 Ti; C to 1 Ti", "CH3*": "C to 3 Ti"}, "along_the_path": {"before": {"eV_against_the_top_on_the_structures_mesh": -0.01, "parting_Al1–C10_Å": 2.34, "bonded": "Al to 6 Ti; C to 1 Ti (×2); C to 2 Ti; H to 1 Ti (×2)"}, "top": {"eV_against_the_top_on_the_structures_mesh": 0.0, "parting_Al1–C10_Å": 2.59, "bonded": "Al to 6 Ti; C to 1 Ti (×2); C to 3 Ti"}, "after": {"eV_against_the_top_on_the_structures_mesh": -0.4, "parting_Al1–C10_Å": 3.47, "bonded": "Al to 5 Ti; C to 1 Ti (×2); H to 1 Ti; C to 3 Ti"}}, "at_the_top": {"bonds_to_the_slab_Å": {"Al1–Ti(l)": [2.69, 2.71, 2.72, 2.78, 2.98, 3.19], "C2–Ti(l)": [2.28], "C6–Ti(l)": [2.61], "C10–Ti(l)": [2.29, 2.37, 2.61]}, "own_bonds_Å": {"Al1–C2": 2.16, "Al1–C6": 2.1, "C10–H12": 1.16}, "bader_charge_e": "not given, as its basins were doubtful", "work_function_eV": {"the_layer_alone": 3.67, "with_it": 3.39}, "wavenumbers_cm-1": "34i 118 133 152 153 198 221 232 237 278 281 310 352 405 465 495 563 580 591 625 701 1142 1172 1268 1289 1325 1376 1392 1394 1412 2250 2539 2627 2633 2781 2874 2914 2924 2989", "structure_Å": "Al1 0.00 0.00 3.37; C2 0.13 -1.43 4.98; H3 0.98 -2.16 5.05; H4 0.34 -0.70 5.78; H5 -0.81 -1.94 5.29; C6 -1.34 1.36 4.25; H7 -2.43 1.46 3.94; H8 -1.02 2.44 4.30; H9 -1.43 1.09 5.32; C10 1.95 1.52 4.13; H11 3.00 1.10 4.03; H12 2.07 2.64 4.39; H13 1.63 1.12 5.11; Ti(l) -0.34 1.66 0.66; Ti(l) 0.59 2.85 2.73; Ti(l) -2.38 0.30 2.11; Ti(l) -0.03 -1.05 0.79; Ti(l) 2.24 0.73 2.00; Ti(l) -0.03 -2.67 3.08; Ti(l) 3.40 3.14 2.70"}}, "doubts": ["Some of these results are doubtful; see the notes after them."], "notes_on_the_results": {"doubts": ["Al(CH3)3* moves distant atoms of the slab or the layer by up to 0.75 Å, so its energy may include a change of the face itself.", "Al(CH3)2* moves distant atoms of the slab or the layer by up to 0.75 Å, so its energy may include a change of the face itself.", "In rev-vdW-DF2 1 of 5 starts of Al(CH3)2* didn't stay as they were. The lowest of those became Al(CH3)* + CH3*, 0.21 eV below the given state, which may be short-lived.", "CH3* moves distant atoms of the slab or the layer by up to 0.71 Å, so its energy may include a change of the face itself.", "The top moves distant atoms of the slab or the layer by up to 0.69 Å, so its energy may include a change of the face itself."]}, "run_times": ["a search for a fragment's layers with the learned potential PET-MAD (112 atoms): 2,841 s on 16 vCPUs (AMD EPYC).", "anneals by molecular dynamics, and relaxations with a learned potential, and not DFT (110 atoms): 113 s on one shared H100.", "relaxations with a learned potential, and not DFT (110 atoms): 1 s on one shared H100.", "rev-vdW-DF2 relaxation of a slab in our DFT code, 2 runs (110 atoms): 293 to 356 s each on 16 vCPUs (AMD EPYC).", "rev-vdW-DF2 single point on a slab in our DFT code, with a search for lower electronic states, 4 runs (110 to 123 atoms): 116 to 730 s each on 16 vCPUs (AMD EPYC, Intel Xeon).", "a search for a fragment's poses with the learned potential PET-MAD (123 atoms): 1,907 s on 16 vCPUs (AMD EPYC).", "a search for a step's saddles with the learned potential PET-MAD (123 atoms): 1,380 s on 16 vCPUs (AMD EPYC).", "rev-vdW-DF2 search for a saddle and its ends in our DFT code, with the learned potential PET-MAD choosing the steps (123 atoms): 2,210 s on 16 vCPUs (AMD EPYC).", "r²SCAN+rVV10 single point on a slab in our DFT code, with a search for lower electronic states, 2 runs (110 to 123 atoms): 227 to 232 s each on 16 vCPUs (AMD EPYC).", "optB88-vdW single point on a slab in our DFT code, with a search for lower electronic states, 2 runs (110 to 123 atoms): 69 to 120 s each on 16 vCPUs (AMD EPYC, Intel Xeon).", "RPBE single point on a slab in our DFT code, with a search for lower electronic states, 2 runs (110 to 123 atoms): 61 to 75 s each on 16 vCPUs (AMD EPYC).", "rev-vdW-DF2 force constants of an adsorbate by finite differences in our DFT code, 3 runs (123 atoms): 463 to 1,046 s each on 16 vCPUs (AMD EPYC, Intel Xeon)."]}